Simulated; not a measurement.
{"formula": "Cu2GaAlSe4", "space_group": "I-4", "property": "effective masses", "method": {"name": "r²SCAN without spin–orbit coupling or phonons, as the bare bands' conductivity masses, averaged over each edge's carriers at 300 K", "program": "The DFT code and BoltzTraP2 26.3.1"}, "notes": ["A carrier's mass is the harmonic mean over directions.", "The distance to the next band is the least at one k-point, among the states within 0.1 eV of the edge.", "The remaining notes are on the crystal's structure and ground state.", "r²SCAN puts Cu's and Ag's filled d levels too high, so such a compound's gap is typically 0.6 to 1.1 eV too narrow, and can close."], "caution": "Some of these results are doubtful; see the notes after them.", "values": {"electron_mass_mₑ": 0.14, "electron_masses_by_direction_mₑ": {"in the ab plane": 0.14, "along c": 0.13}, "electron_density_of_states_mass_mₑ": 0.13, "effective_density_of_conduction_states_at_300_K_per_cm3": 1.2e+18, "conduction_bottom_at": "Γ", "distance_to_the_next_conduction_band_eV": 1.08, "hole_mass_mₑ": 0.81, "hole_masses_by_direction_mₑ": {"in the ab plane": 0.96, "along c": 0.62}, "hole_density_of_states_mass_mₑ": 0.91, "effective_density_of_valence_states_at_300_K_per_cm3": 2.2e+19, "valence_top_at": "Γ", "distance_to_the_next_valence_band_eV": 0.04}, "structure": {"cell": {"a": 5.603, "c": 11.067}, "sites": [["Cu", "2a", 0, 0, 0], ["Cu", "2c", 0, 0.5, 0.25], ["Ga", "2b", 0, 0, 0.5], ["Al", "2d", 0, 0.5, 0.75], ["Se", "8g", 0.2483, 0.2494, 0.8741]], "relaxed_in": "r²SCAN", "starting_structure": "a calculated one from the Materials Project"}, "ground_state": {"method": "r²SCAN", "program": "dft", "energy_above_hull_meV_per_atom": 1, "magnetic_order": "none"}, "notes_on_the_results": {"notes": ["The gap of these bands, 0.99 eV, is well under HSE06's with spin–orbit coupling, 1.75, so a light band's mass is probably too light."], "on_the_method": {"known_error": "These bands' gap is far from HSE06's, which our tests don't cover, and a light band's mass can then be off by a factor of two or more."}}, "run_times": {"this_property": ["r²SCAN single point with band energies (8 atoms, 128 k-points, bands at 49 k-points): 20 s on 4 vCPUs (AMD EPYC).", "r²SCAN single point with band energies, 5 runs (8 atoms, 128 k-points): from 12 s (bands at 160 k-points) to 25 s (bands at 320 k-points) on 16 vCPUs, summing to 95 s.", "BoltzTraP2, band interpolation and Boltzmann transport (8 atoms, 4 bands, 684 irreducible k-points): 21 s on 4 vCPUs (Intel Xeon).", "Together these used 28 vCPU-minutes."]}}